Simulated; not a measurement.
{"formula": "Ba2Ga2Al", "space_group": "C2/m", "property": "optical response and colour of a metal", "method": {"name": "r²SCAN", "program": "dft", "known_error": "In our tests on 21 metals, its reflectance near 633 nm missed the measured one by 4 percentage points in the median, but by 19 to 28 in copper, TiN and AuAl₂, and in an earlier test by 38 in VN."}, "notes": ["The spectrum is that of independent particles, without local fields or spin–orbit coupling. The free electrons' damping isn't calculated, but taken as 0.1 eV. The transitions between bands are smeared by 0.1 eV, and their lifetimes, which would smooth peaks and dips, are left out.", "A reflectance is a flat surface's at normal incidence, and the colour is that of its mirror reflection in daylight. They and ε are means over polarisations. The film is free-standing and has that mean ε, and the sunlight is AM1.5G. The sphere is far smaller than the wavelength, and a value for a range is a mean over photon energy.", "The lowest plasmon is taken as the first energy at which ε₁ rises through zero with an ε₂ under 2, or under 5 if that zero is sharp. The strongest peak of energy loss can lie far higher. Over 8 eV ε₁ often grazes zero, so the plasmon can be many eV wide, and another zero could have counted. Its energy hasn't been tested against measurement."], "values": {"unscreened_plasma_energy_of_free_electrons_eV": 1.79, "least_unscreened_plasma_energy_over_polarisations_eV": 1.59, "polarisation_of_plasmon_and_onset": "in the direction in which the crystal conducts best", "lowest_plasmon_eV": 10.48, "interband_onset_eV": null, "reflectance_percent": {"450 nm": 55, "550 nm": 54, "633 nm": 51, "650 nm": 51}, "permittivity_at_633_nm": {"ε1": 5.3, "ε2": 22}, "interband_ε2": {"0.5 eV": 38, "0.75 eV": 27, "1 eV": 26, "1.25 eV": 22, "1.5 eV": 22, "2 eV": 22, "3 eV": 15, "5 eV": 4.3}, "colour_CIELAB": {"L*": 78, "a*": -1, "b*": -2, "C*": 3}, "sunlight_absorbed_by_an_opaque_piece_percent": 47, "daylight_through_a_10_nm_film_percent": 21, "width_of_hyperbolic_range_eV": 0.0, "absorption_of_a_small_sphere_in_water_um2_per_um3": {"400 to 700 nm": 14, "700 to 1350 nm": 4.9}, "mean_interband_ε2_from_800_to_2500_nm": 26}, "structure": {"cell": {"a": 11.474, "b": 5.084, "c": 11.496, "beta": 117.38}, "sites": [["Ba", "4i", 0.0885, 0, 0.3803], ["Ba", "4i", 0.3218, 0, 0.8335], ["Ga", "4i", 0.0969, 0, 0.9558], ["Ga", "4i", 0.3975, 0, 0.3909], ["Al", "4i", 0.3631, 0, 0.1481]], "relaxed_in": "r²SCAN", "starting_structure": "a calculated one from the Alexandria database"}, "ground_state": {"method": "r²SCAN", "program": "dft", "energy_above_hull_meV_per_atom": 53, "magnetic_order": "none"}, "notes_on_the_results": {"notes": ["The free electrons' plasma energy is 1.79 eV (2.1 nearly perpendicular to the ab plane, 1.7 along b and 1.6 at 7° from a). The plasmon is given for light polarised in the direction in which the crystal conducts best. That polarisation's ε₁ first rises through zero at 0.28 eV, but with an ε₂ of 80 that is too damped to count as a plasmon. The lowest zero that is sharp, or has little loss, is the plasmon at 10.48 eV.", "For light polarised in the direction in which the crystal conducts best, the ε₂ of the transitions between bands is already over 1 at 0.3 eV, the lowest energy that is looked at, so no onset is given. A clear window, in which it stays under 1 just above the plasmon, is looked for only where the plasmon lies under 5 eV.", "At 633 nm, depending on the polarisation, the reflectance runs from 49 to 55%, a contrast of 7 points by the unrounded values.", "The absorption of a small sphere of it in water has no strong, clear peak between 0.5 and 5 eV, but rises to 129 μm² per μm³ by 5 eV. The sphere's plasmon needs ε₁ near −3.5 and a small ε₂.", "From 2.17 eV to 2.59 eV, ε₁ is negative for one polarisation and positive for another. But to count as hyperbolic it has to be larger in size than ε₂ in both, and no such range is 0.05 eV wide. Within that stretch it comes nearest at 2.37 eV, where ε is −3.0 + 22i at 53° from c and 2.8 + 20i along b."]}, "run_times": {"this_property": ["r²SCAN single point with independent-particle optics (10 atoms, 240 k-points, 120-point k-mesh for the optics, 151 bands, k·p interpolation between the k-points): 47 s on 16 vCPUs (AMD EPYC)."]}}